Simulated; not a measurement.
{"formula": "Sr2Ca2Ni3C5", "space_group": "C2/m", "property": "Bader charges", "method": {"name": "r²SCAN, with Bader's analysis of the density", "program": "our DFT code", "known_error": "In our tests on over 100 crystals, our DFT code's and VASP's mean charges of an element differed by 0.01 e in the median, and by about 0.3 e at most, in perchlorates, where our DFT code's match a calculation with all the electrons."}, "notes": ["Sites are numbered by element in the order of the structure's list, and are given only where an element's atoms differ by 0.05 e or more.", "A Bader charge is not an oxidation state: in a salt it's usually smaller, and in an alloy it also counts how the atoms share the space.", "Our own script averages the atoms' charges, and gives any maximum of the density on a bond between two like atoms of a non-metal or metalloid to those atoms.", "Electrons between the atoms, as in an electride, count as an atom's unless the density has a maximum there."], "structure": {"cell": {"a": 11.134, "b": 3.81, "c": 9.886, "beta": 109.33}, "sites": [["Sr", "4i", 0.2497, 0, 0.8338], ["Ca", "4i", 0.1041, 0, 0.4025], ["Ni", "2a", 0, 0, 0], ["Ni", "4i", 0.4713, 0, 0.1706], ["C", "2b", 0, 0.5, 0], ["C", "4i", 0.3352, 0, 0.3945], ["C", "4i", 0.41, 0, 0.3184]], "relaxed_in": "r²SCAN", "starting_structure": "a calculated one from the Open Quantum Materials Database"}, "values": {"mean_charges_e": {"Sr": 1.37, "Ca": 1.45, "Ni": -0.21, "C": -1.01}, "charges_of_unlike_sites_e": {"Ni1": -0.14, "Ni2": -0.24, "C1": -1.3, "C2": -0.89, "C3": -0.97}, "mean_basin_volumes_Å3": {"Sr": 18.9, "Ca": 14.0, "Ni": 18.9, "C": 15.0}}, "ground_state": {"method": "r²SCAN", "program": "our DFT code", "energy_above_hull_meV_per_atom": 32, "magnetic_order": "none"}, "notes_on_the_results": {"notes": ["The remaining notes are on the crystal's structure and ground state.", "The crystal lies 32 meV per atom above another structure of this formula, one from our own calculations in space group C2/m too but with its atoms arranged differently."]}, "run_times": {"this_property": ["Our DFT code, r²SCAN single point with Bader charges (12 atoms, 540 k-points): 16 s on 16 vCPUs (AMD EPYC)."]}}